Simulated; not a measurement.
{"formula": "CrTa2O6", "space_group": "P2_1/c", "property": "effective masses", "method": {"name": "r²SCAN+U without spin–orbit coupling or phonons, as the bare bands' conductivity masses, averaged over each edge's carriers at 300 K", "program": "The DFT code and BoltzTraP2 26.3.1", "known_error": "We have no test on magnets, whose masses depend strongly on the functional and the U."}, "notes": ["A carrier's mass is the harmonic mean over directions.", "The distance to the next band is the least at one k-point, among the states within 0.1 eV of the edge.", "The moments are held in their order, which a real crystal may have lost at 300 K. Another order, even of nearly the same energy, can halve or double a heavy mass.", "These masses can depend strongly on the U, and with the same U two codes differed by a quarter in one of our tests. Real carriers in such a crystal may hop as small polarons, which are left out.", "Coordinates of k are in the reciprocal axes of the conventional cell.", "The remaining notes are on the crystal's structure and ground state.", "In our tests on oxides, the gap in r²SCAN with a U missed measured ones by 0.5 eV on average, and was about as often too wide as too narrow.", "r²SCAN+U can choose the wrong magnetic order, or give one to a crystal that really has none.", "With a U, an order of the d orbitals can distort a crystal far more than it really does."], "caution": "Some of these results are doubtful; see the notes after them.", "values": {"electron_mass_mₑ": 1.5, "electron_masses_by_direction_mₑ": {"normal to the ab plane": 1.1, "along b": 1.8, "along a": 2.1}, "electron_density_of_states_mass_mₑ": 2.8, "effective_density_of_conduction_states_at_300_K_per_cm3": 1.2e+20, "conduction_bottom_at": "near k = (0, 0.13, 0)", "distance_to_the_next_conduction_band_of_its_spin_eV": 0.03, "hole_mass_mₑ": 2.1, "hole_masses_by_direction_mₑ": {"along a": 1.4, "along b": 1.4, "normal to the ab plane": 35}, "hole_density_of_states_mass_mₑ": 4.6, "effective_density_of_valence_states_at_300_K_per_cm3": 2.5e+20, "valence_top_at": "zone-boundary point k = (0.5, 0, −0.5)", "distance_to_the_next_valence_band_of_its_spin_eV": 1.6}, "structure": {"cell": {"a": 4.748, "b": 4.756, "c": 10.318, "beta": 116.14}, "sites": [["Cr", "2a", 0, 0, 0], ["Ta", "4e", 0.3322, 0.0163, 0.3326], ["O", "4e", 0.0266, 0.1867, 0.8264], ["O", "4e", 0.3103, 0.6893, 0.9989], ["O", "4e", 0.3912, 0.226, 0.1839]], "relaxed_in": "r²SCAN+U (U = 1 eV on Cr)", "starting_structure": "a calculated one from the Materials Project"}, "ground_state": {"method": "r²SCAN+U", "program": "dft", "energy_above_hull_meV_per_atom": 22, "magnetic_order": "antiferromagnetic"}, "notes_on_the_results": {"notes": ["HSE06 puts the valence top at zone-boundary point k = (0.5, 0, 0), so the holes' masses may differ from these.", "The gap of these bands, 0.39 eV, is well under HSE06's, 1.38, but HSE06 can overstate the gaps of such compounds, so either may be the nearer.", "The real crystal may be a metal, without these band edges.", "The remaining notes are on the crystal's structure and ground state.", "The crystal's relaxation began in space group C2/m with 18 atoms in the primitive cell, and didn't keep that symmetry.", "The lowest calculated mixture of competing phases rests on the fitted energy of Cr, with which that metal's compounds are usually off by 0.1 eV for each of its atoms, and seldom by over 0.3. Alloys and other metal-rich compounds of Cr are left out in r²SCAN+U, and one of them might lower the mixture."]}, "run_times": {"this_property": ["r²SCAN+U single point with band energies, 6 runs (18 atoms, 180 k-points, spin-polarised): from 20 s (bands at 141 k-points) to 44 s (bands at 320 k-points) on 16 vCPUs (AMD EPYC), summing to 3.3 min.", "BoltzTraP2, band interpolation and Boltzmann transport (18 atoms, 8 bands, 667 irreducible k-points): 13 s on 4 vCPUs (AMD EPYC).", "Together these used 54 vCPU-minutes."]}}